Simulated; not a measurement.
{"formula": "La2MgIr4Ga3", "space_group": "P-4m2", "property": "orbital make-up of the electronic states", "method": {"name": "r²SCAN, with Löwdin's projections of the states", "program": "our DFT code", "known_error": "In our tests on 61 crystals, our DFT code and VASP agreed within 0.05 eV on a centre and 1 point on a share nine times in ten, but another choice of orbitals often changes a share by 10 to 60% of itself, and typically moves a centre by 0.1 eV, or by 0.3 for an early metal's d and 0.7 for a metal's p."}, "notes": ["Our DFT code projects the states on free atoms' orbitals, made orthogonal by Löwdin's method, and our own script averages over energy, so counts and shares are approximate.", "A shell's centre is the mean energy of the middle 80% of its filled states, over all its element's atoms, and its marks are the means around their 10% and 90% points. Its count includes its share of the bonds, so a formally empty shell has one too.", "Energies are from the Fermi level, and states are counted down to −12 eV, or −17 for La 5d, Ga 4s and Ga 4p. A shell may have gaps between its marks, so its centre is a mean and needn't be a level. Weight in a distant band can pull a mark far out, and the centre too.", "Densities of states are of both spins, and are converged to about 5%, except beside narrow peaks and in dips. Those at the Fermi level are averaged over about 0.1 eV, so beside a steep edge they take in its tail.", "The rest of the states lies in shells that aren't named, such as most elements' outer s, or in no orbital, as between the atoms. Most metals' empty p shells aren't projected on, so their neighbours' counts and shares take in part of that weight.", "The d shell of La is wide enough to take in part of the neighbours' states, so its weight in the filled states and at the Fermi level can be too high.", "The f shell of La is empty in the free atom, so its count is mixed in from other states, and its weight in the filled states and at the Fermi level depends much on the projection.", "These states are calculated without spin–orbit coupling, which would split Ir 5d."], "structure": {"cell": {"a": 4.265, "c": 10.544}, "sites": [["La", "2g", 0, 0.5, 0.2627], ["Mg", "1a", 0, 0, 0], ["Ir", "1c", 0.5, 0.5, 0.5], ["Ir", "1d", 0, 0, 0.5], ["Ir", "2g", 0, 0.5, 0.8587], ["Ga", "1b", 0.5, 0.5, 0], ["Ga", "2g", 0, 0.5, 0.6207]], "relaxed_in": "r²SCAN", "starting_structure": "a calculated one from the Alexandria database"}, "values": {"filled_shells": {"La 5d": {"electrons_per_atom": 2.0, "centre_eV": -2.91, "lower_mark_eV": -6.7, "upper_mark_eV": -0.5}, "La 4f": {"electrons_per_atom": 0.2, "centre_eV": -1.97, "lower_mark_eV": -4.1, "upper_mark_eV": -0.4}, "Ir 5d": {"electrons_per_atom": 8.2, "centre_eV": -2.46, "lower_mark_eV": -4.2, "upper_mark_eV": -1.2}, "Ga 4s": {"electrons_per_atom": 1.2, "centre_eV": -7.1, "lower_mark_eV": -8.4, "upper_mark_eV": -2.7}, "Ga 4p": {"electrons_per_atom": 2.2, "centre_eV": -3.28, "lower_mark_eV": -5.8, "upper_mark_eV": -0.7}}, "states_at_the_fermi_level_per_eV_per_atom": 0.41, "mean_states_per_eV_per_atom_in_ranges_from_the_fermi_level": {"−1.5 to 0 eV": 0.56, "−0.3 to 0 eV": 0.44, "0 to 0.3 eV": 0.4, "0 to 1.5 eV": 0.54}, "shares_at_the_fermi_level_percent": {"Ir 5d": 32, "Ga 4p": 24, "La 5d": 23, "Ga 4s": 4, "La 4f": 3, "the rest": 14}, "states_at_the_fermi_level_per_eV_per_atom_of_its_element": {"La 5d": 0.47, "La 4f": 0.057, "Ir 5d": 0.33, "Ga 4s": 0.06, "Ga 4p": 0.34}}, "ground_state": {"method": "r²SCAN", "program": "our DFT code", "energy_above_hull_meV_per_atom": 0, "magnetic_order": "none"}, "notes_on_the_results": {"notes": ["Within 1.5 eV of the Fermi level the density of states, per eV and atom and averaged over about 0.1 eV, is highest (0.91) at the lower end of that range. Within 1.5 eV of the Fermi level it is lowest (0.31) at −0.45 eV."]}, "run_times": {"this_property": ["Our DFT code, r²SCAN single point with density of states (10 atoms, 256 k-points, 1,792-point k-mesh for the density of states): 38 s on 16 vCPUs (AMD EPYC)."]}}